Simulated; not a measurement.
{"formula": "HgSnSe", "space_group": "P3m1", "property": "Bader charges", "method": {"name": "r²SCAN+rVV10, with Bader's analysis of the density", "program": "our DFT code", "known_error": "In our tests on over 100 crystals, our DFT code's and VASP's mean charges of an element differed by 0.01 e in the median, and by about 0.3 e at most, in perchlorates, where our DFT code's match a calculation with all the electrons."}, "notes": ["A Bader charge is not an oxidation state: in a salt it's usually smaller, and in an alloy it also counts how the atoms share the space.", "Our own script averages the atoms' charges, and gives any maximum of the density on a bond between two like atoms of a non-metal or metalloid to those atoms.", "Electrons between the atoms, as in an electride, count as an atom's unless the density has a maximum there.", "The values leave out spin–orbit coupling."], "caution": "The crystal's structure or ground state is in some doubt; see the notes after the results.", "structure": {"cell": {"a": 4.23, "c": 5.324}, "sites": [["Hg", "1a", 0, 0, 0], ["Sn", "1b", "1/3", "2/3", 0.3514], ["Se", "1c", "2/3", "1/3", 0.6195]], "relaxed_in": "r²SCAN+rVV10", "starting_structure": "a calculated one from the Alexandria database"}, "values": {"mean_charges_e": {"Hg": -0.05, "Sn": 0.84, "Se": -0.79}, "mean_basin_volumes_Å3": {"Hg": 29.3, "Sn": 23.6, "Se": 29.6}}, "ground_state": {"method": "r²SCAN+rVV10", "program": "our DFT code", "energy_above_hull_meV_per_atom": 82, "magnetic_order": "none"}, "notes_on_the_results": {"notes": ["The remaining notes are on the crystal's structure and ground state.", "Another structure of this formula, one from Alexandria in space group Cmme, lies 39 meV per atom below the crystal.", "The ground state's bands, in r²SCAN+rVV10, touch or overlap only slightly, and that functional can close a real gap.", "Spin–orbit coupling takes the ground state's density of states at the Fermi level from 0.13 to 0.15 per eV per atom."]}, "run_times": {"this_property": ["Our DFT code, r²SCAN+rVV10 single point with Bader charges (3 atoms, 3,159 k-points): 29 s on 4 vCPUs (AMD EPYC)."]}}